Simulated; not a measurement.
{"formula": "MnAlSi", "space_group": "I4mm", "property": "point defect", "of": {"defect": "P on Si's site"}, "method": {"name": "r²SCAN supercell at one k-point, searched from several starting structures in PBEsol, corrected for its size, and set against HSE06's band edges", "program": "VASP 6.6.1, with our DFT code for the band edges and the permittivity, and pydefect 0.10.1 for the correction", "known_error": "Twenty donors' levels were 0.15 eV from measured ones on average, but the seven deeper than 0.1 eV were 0.4 off and the worst 1.4; formation energies were 0.5 eV off for Schottky and Frenkel pairs, nearly all in halides, and a like calculation of neutral oxygen vacancies was 0.8 eV off."}, "notes": ["Charges from +1 to −1 were calculated, in a supercell of 60 atoms whose images lie 9.5 Å apart. There, at one mean-value k-point, away from Γ, VASP relaxed ten defect structures with PBEsol, and then, with r²SCAN, the best at each charge that the defect held. A relaxation stops, often at its first step in the second functional, once it is predicted to gain under 4 meV more in the first or 8 meV in the second, and that gain is counted. One that runs out of steps may have up to 50 meV left. The size correction (after Kumagai and Oba) uses a static permittivity of 37 to 43 by axis.", "Only the nearest neighbours are listed, so longer bonds may be left out.", "The remaining notes are on the crystal's structure and ground state.", "In an intermetallic compound, boride, carbide or silicide of a transition metal, the gap in r²SCAN can be too wide as well as too narrow."], "caution": "Some of these results are doubtful; see the notes after them.", "values": {"host_band_gap_eV": 2.04, "stable_charges": [1, 0], "further_charges_may_be_stable": true, "transition_levels": [{"charges": "+1/0", "above_valence_band_eV": 2.03, "below_conduction_band_eV": 0.01, "kind": "shallow donor"}], "formation_energy_with_fermi_level_at_valence_band_top_eV": {"+1": 0.09, "0": 2.12}, "formation_energy_with_fermi_level_in_mid_gap_eV": 1.11, "growth_for_these_energies": {"favours_the_defect": "most", "chemical_potentials_from_elements_at_0_K_eV": {"P": -1.32, "Si": -0.22}, "in_equilibrium_with": ["solid MnAl from the Materials Project", "solid AlP from the Materials Project", "solid Mn₅Si₃ from the Materials Project"]}}, "structure": {"cell": {"a": 2.998, "c": 7.925}, "sites": [["Mn", "2a", 0, 0, 0], ["Al", "2a", 0, 0, 0.3272], ["Si", "2a", 0, 0, 0.6419]], "relaxed_in": "r²SCAN", "starting_structure": "a calculated one from the Alexandria database"}, "ground_state": {"method": "r²SCAN", "program": "our DFT code", "energy_above_hull_meV_per_atom": 30, "magnetic_order": "none"}, "notes_on_the_results": {"notes": ["Aligned by the mean electrostatic potential, HSE06's valence-band top lies 0.72 eV below r²SCAN's, and its conduction-band bottom 0.46 eV above r²SCAN's, whose gap is 0.87 eV with the supercell's settings. Unless it is said below, a deep level stays put while those edges move, so its depth changes by that edge's shift.", "The level (+1/0) is shallow: no deeper state of its electron was found by a search that began in PBEsol, and a hydrogen-like model with a calculated band mass of 1 free-electron masses binds it by under 0.01 eV.", "At a charge of +1, it has 5 Mn at 2.33 to 2.93 Å and 5 Al at 2.46 to 2.61 Å, where Si had 5 Mn at 2.40 to 2.84 Å and 5 Al at 2.49 to 2.58 Å.", "At a charge of −1 the extra electrons spread widely from each of the search's usual starting structures that settled in PBEsol, whose conduction band lies too low. So four distorted starting structures were relaxed again at a k-point where that band lies 0.06 eV higher. None gave a settled structure with those electrons localised in the gap. A DX centre isn't ruled out.", "The remaining notes are on the crystal's structure and ground state.", "The crystal lies 30 meV per atom above another structure of this formula, one from our own calculations in space group P4/nmm."]}, "run_times": {"this_property": ["Our DFT code, r²SCAN single point (3 atoms, 243 k-points): 5 s on 4 vCPUs (AMD EPYC).", "Our DFT code, HSE06 single point with band energies (3 atoms, 512 k-points, bands at 5 k-points): 7.5 min on 16 vCPUs (AMD EPYC).", "Our DFT code, r²SCAN single point with band energies (3 atoms, 512 k-points, bands at 4 k-points): 5 s on 4 vCPUs (AMD EPYC).", "Our DFT code, r²SCAN DFPT Γ-point phonons, permittivity and Born charges with their ground state (3 atoms, 800 k-points, further k-points of its own for the field's response): 6 s on 16 vCPUs (AMD EPYC).", "pydefect, finite-size charge corrections, 9 runs: 2 to 3 s each on 4 vCPUs, summing to 23 s.", "Its runs, timed or not, include those on the perfect crystal, and any on an element, but not those behind its hull of competing phases."]}}